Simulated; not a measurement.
{"formula": "MgWO4", "space_group": "P2/c", "property": "the electronic and static permittivities, Born charges and optical vibrations at Γ", "method": {"name": "the dielectric response, starting from the crystal as relaxed in r²SCAN+rVV10", "program": "our DFT code", "run_in": "r²SCAN+rVV10", "as_run": ["Our DFT code calculated the response to a field by perturbation theory in r²SCAN, and the vibrations at Γ from displacements in r²SCAN+rVV10, for the relaxed crystal."], "by_quantity": ["birefringence: r²SCAN, of the electrons alone, at long wavelengths; in size", "electronic permittivity: r²SCAN", "refractive index: r²SCAN, of the electrons alone, at long wavelengths"], "in_general": "Perturbation theory gives the electronic permittivity and, except in most magnets, the Born charges. Where it can't take the ground state's functional, another stands in. Harmonic vibrations give the ions' part. Against measurements, r²SCAN's electronic permittivity was typically 5% off (HSE06's 2%), at worst 31% high or 66% low, and the top frequency 3%. Across 120 crystals, r²SCAN's static permittivity was typically 4% off below 20, and 21% above. Our DFT code gives the electrons' response and force constants. A repeat uses VASP. Our own scripts take slopes where runs give only forces or Berry phases, impose symmetry and sum rules, find the modes, and apply Gonze and Lee's formulas."}, "notes": ["Our DFT code calculated the response to a field by perturbation theory in r²SCAN, and the vibrations at Γ from displacements in r²SCAN+rVV10, for the relaxed crystal."], "structure": {"cell": {"a": 4.668, "b": 5.666, "c": 4.91, "beta": 90.44}, "sites": [["Mg", "2e", 0, 0.1709, 0.25], ["W", "2f", 0.5, 0.6831, 0.25], ["O", "4g", 0.2427, 0.1216, 0.5988], ["O", "4g", 0.2829, 0.3929, 0.0638]], "relaxed_in": "r²SCAN+rVV10", "starting_structure": "a measured one from the Crystallography Open Database"}, "values": {"electronic_permittivity": "4.12 (in r²SCAN)", "static_permittivity": 13.1, "refractive_index": "2.03 (in r²SCAN)", "birefringence": "0.212 (in r²SCAN)", "lowest_optical_vibration_at_Γ_in_cm⁻¹": 100, "highest_vibration_at_Γ_without_the_longitudinal_shift_in_cm⁻¹": 926, "highest_vibration_at_Γ_with_the_longitudinal_shift_in_cm⁻¹": 929}, "notes_on_the_results": {"notes": ["Electronic permittivity ε∞, with the ions held: 4.00 along b, and from 3.75 to 4.61 in the plane of a and c, with a mean of 4.12. Well below the gap and above the vibrations, the mean gives a refractive index of 2.030, and the birefringence is 0.212.", "Born charges in e, as means over directions: Mg +2.63 (principal values +2.33, +2.48 and +3.09), W +5.75 (principal values +4.42, +5.55 and +7.26), O1 −2.00 (principal values −3.68, −1.29 and −1.03), O2 −2.19 (principal values −3.67, −1.91 and −0.99).", "Static permittivity, with the ions free and the cell held: 10.7 along b, and from 10.6 to 17.9 in the plane of a and c, with a mean of 13.1. Of the 8.96 that the ions add to the mean, 2.13 comes from the vibration at 244 cm⁻¹ (kinetic energy 75% O and 20% W), 1.10 from that at 310 cm⁻¹ (74% Mg and 19% O) and 1.00 from that at 573 cm⁻¹ (89% O and 10% W). The lowest vibration that adds 0.1 or more is at 198 cm⁻¹ (72% O and 23% Mg), and adds 0.39. The polar vibrations' mean frequency, weighted by what each adds and taken over inverse squares, is 308 cm⁻¹.", "Optical vibrations at Γ, without the longitudinal shift, run from 100 to 926 cm⁻¹, and number 33. The lowest one's kinetic energy is 91% W, and the highest one's 96% O. With the field that a long polar wave brings, the highest frequency in any direction is 929 cm⁻¹."]}, "run_times": {"this_calculation": ["Our DFT code, r²SCAN+rVV10 finite-difference Γ-point phonons with their ground state (12 atoms, 72 k-points): 9.3 min on 16 vCPUs (AMD EPYC).", "Our DFT code, r²SCAN DFPT permittivity and Born charges with their ground state (12 atoms, 72 k-points, 288-point k-mesh for the field's response in a reduced basis): 98 s on 16 vCPUs (AMD EPYC).", "Together these used 2.9 vCPU-hours."]}}